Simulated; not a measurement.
{"title": "CF₂ inserting into the Si–Si back bond of (*Si)₂(*SiCl)SiCl, on Si(100)-(2×1), with one Cl on each dimer atom", "sort": "insertion into a back bond", "process": "chemical etching, by neutral molecules or atoms in a vacuum, with no ions, light or solvent", "equation": "(*Si)₂(*SiCl)SiCl + CF₂(g) → (*Si)(*SiCl)SiCl–CF₂–*Si", "notation": "A star marks an atom that is bound to the rest of the solid, a dot a dangling bond, and (g) one molecule or atom in the gas.", "surface": "Si(100)-(2×1), with one Cl on each dimer atom.", "molecules": ["CF₂, difluorocarbene"], "series": [{"series": "An insertion into one of a surface atom's bonds (the etchant: CF₂; the surface: Si(100)-(2×1), with one Cl on each dimer atom; the site: 1; the atom's end groups: Cl; the atom's bonds to the solid: 3; the kind of bond: one to the solid)", "what_changes": "the bond", "here": "to *Si (a back bond)"}, {"series": "An insertion into one of a surface atom's bonds (the etchant: CF₂; the atom's end groups: Cl; the atom's bonds to the solid: 3; the kind of bond: one to the solid)", "what_changes": "the surface and its site, and where an atom has unlike bonds the one that breaks", "here": "Si(100)-(2×1), with one Cl on each dimer atom; site 1; (*Si)₂(*SiCl)SiCl; bond to *Si (a back bond)"}], "method": {"slab": "The slab was cut from the bulk crystal, with 7 atomic layers and an H-capped back. The lowest 2 layers and their H are held. For this record DFT relaxed all but the 32 held atoms of the slab's 80 (Si₅₆H₁₆Cl₈), in a periodic cell of 10.87 by 10.87 Å at 90° (1.18 nm²) that is 27.5 Å high. The cell's sides and the held atoms' places were set beforehand, with our DFT code, another plane-wave PAW code.", "dft": "Plane-wave PAW DFT in VASP 6.6.1, with a cutoff of 500 eV, a 2×2 mesh of k-points shifted from Γ by 0.5 and 0.5 of a step, Gaussian smearing of 0.01 eV and a dipole correction. Each gas is one molecule in a box, at the same cutoff. The PAW datasets are VASP's C_GW_new, Cl_h, F_GW_new, H_GW and Si, whose projectors are applied in real space on slabs. Structures were converged on r²SCAN+rVV10's own forces, to 0.03 eV/Å unless a doubt says otherwise, by our optimiser, in which a learned potential only chooses the next point. Each energy is then a single point from a fresh start, with its total moment held at a whole number. Where a closed shell on a slab had orbitals that polarise easily, or a narrow gap, a start with opposed moments was tried too, and a triplet if that won, if the gap was narrow or, in r²SCAN+rVV10, if one atom had filled and empty levels close together. A molecule with a small gap was tried at other total moments. Other methods began from r²SCAN+rVV10's moments, and on a slab kept an open shell's total. The lowest state is given, and that search can miss a lower one. The values in HSE06-D3(BJ), rev-vdW-DF2 and RPBE are such single points on r²SCAN+rVV10's structures, and not those methods' own minima or saddles. RPBE has no dispersion term, so can put a state that dispersion binds, as it does a large adsorbed molecule, far too high. Short launches in RPBE start each run, seed its spins, and print the charges of r²SCAN+rVV10's orbitals, which they then hold still. Their energies and forces, of which VASP can warn, aren't used. HSE06's exact exchange is on VASP's coarser grid (PRECFOCK = Fast), which by an estimate puts about 1% of such cases off by 0.02 to 0.05 eV, or over 10% of a small value.", "search": "Paths were searched with the potential PET-MAD (PET-MAD-S 1.6, learned from r²SCAN without spin), with D3(BJ) added. From 2 choices of reacting atoms it relaxed 110 poses with the bonds half made, tried to climb from 5 of them to saddles, and drove the bonds from 26 other starts, and found 1 path. 3 of the lowest paths were then tried in DFT. The record gives one that runs downhill from the gas if there is one, and otherwise the lowest, preferring those without side reactions. Each saddle has a negative curvature in DFT, and was followed down on both sides. A lower path, or another reaction altogether, may exist. Any barrier between the gas and the path's start wasn't searched for in DFT. Beside those counts, a second search from 22 new starts, with another learned potential, offered DFT two further paths. The lowest product was also sought by a second search, from new starts.", "zero_point_terms": "They are harmonic, from the vibrations of 11 atoms at and around the reacting bonds, with all the others held. DFT's are from central differences of 0.03 Å, which soften the turning of an X–H, so that a free H₂'s or HF's reads up to about 200i cm⁻¹. "}, "known_errors": ["Where 17 saddles from the same search were set against experiments, mostly for small molecules on silicon and metals, r²SCAN+rVV10's energy from the gas was off by 0.38 eV on average (70% of their mean size), and too low in 16. Against seven measured activation energies of eliminations from silanes, halodisilanes and germanes in the gas, r²SCAN+rVV10 with zero-point terms was off by 0.18 eV on average (8%), and missed our mark on the changes between like reactions (0.28 eV off, or about 100% of their mean size). On those molecules ωB97M-V (7%) and CCSD(T) (5%) met our marks. These checks, and any counts of repeated searches, are from calculations in our DFT code, another code. The quickest 26 of 28 steps that were searched afresh in both codes had the same sort of outcome, though in one a search found only a part of the path. Their r²SCAN+rVV10 barriers and other energies differed by a mean 0.018 eV (under 2%), and by at most 0.05 eV but for two reaction energies (0.13 and 0.28 eV), whose searches probably found different products. The other 2 weren't compared.", "In a random 44 steps with a whole barrier, a harder search from another seed moved that by a mean 0.04 eV (3%), and lowered no highest saddle by over 0.05 eV, but in two it found only a barrier 0.3 or 0.5 eV (5 or 48%) higher. Of eight with a partial or stray path, it lowered one by 1.05 eV (75% of those barriers' mean). Of 11 with no barrier, it gave a saddle in one. ", "Energies are electronic ones, extrapolated to no smearing, with no zero-point, thermal or entropy terms and no spin–orbit coupling. They hold for this slab and coverage, and the slab's size wasn't varied for this case."], "reacting_bonds": {"mechanism_searched": "The bond parts, and CF₂ bridges its two atoms.", "site_and_mechanism": "directly", "bonds_to_form": ["Si49–C81", "Si48–C81"], "bonds_to_break": ["Si49–Si48"]}, "outcome": "One saddle was found on the path.", "values": [{"quantity": "barrier", "definition": "The energy of the saddle less that of the adsorbed complex. The path itself starts 0.21 eV above the latter, and no barrier between those two was calculated.", "eV": {"r²SCAN+rVV10": 0.27, "HSE06-D3(BJ)": 0.57, "rev-vdW-DF2": 0.29, "RPBE": 1.12}, "agreement": "The slab's 3 methods with dispersion span 0.30 eV, or 111% of r²SCAN+rVV10's value.", "zero_point_term_to_add_eV": {"r²SCAN+rVV10": 0.05}}, {"quantity": "saddle's energy from the gas", "definition": "The energy of the saddle less that of the reactants apart. It's negative where the saddle lies below the gas's level.", "eV": {"r²SCAN+rVV10": 0.16, "HSE06-D3(BJ)": 0.47, "rev-vdW-DF2": 0.18, "RPBE": 1.18}, "agreement": "The slab's 3 methods with dispersion agree on the sign, and span 0.31 eV, or 194% of r²SCAN+rVV10's value. RPBE, without dispersion, has the same sign as r²SCAN+rVV10.", "zero_point_term_to_add_eV": {"r²SCAN+rVV10": 0.06}}, {"quantity": "reverse barrier", "definition": "The energy of the saddle less that of the path's end.", "eV": {"r²SCAN+rVV10": 1.66, "HSE06-D3(BJ)": 1.78, "rev-vdW-DF2": 1.54, "RPBE": 1.51}, "agreement": "The slab's 3 methods with dispersion span 0.24 eV, or 14% of r²SCAN+rVV10's value.", "zero_point_term_to_add_eV": {"r²SCAN+rVV10": -0.04}}, {"quantity": "largest rise", "definition": "Each method's own largest rise from one state to a later one, between the reactants and the products, among the states that it calculated. In r²SCAN+rVV10 it's from the adsorbed complex to the saddle.", "eV": {"r²SCAN+rVV10": 0.27, "HSE06-D3(BJ)": 0.57, "rev-vdW-DF2": 0.29, "RPBE": 1.18}, "agreement": "The slab's 3 methods with dispersion span 0.30 eV, or 111% of r²SCAN+rVV10's value.", "zero_point_term_to_add_eV": {"r²SCAN+rVV10": 0.05}}, {"quantity": "adsorption energy", "definition": "The energy of the adsorbed complex less that of the reactants apart. It's negative where the gas binds, before it reacts. Only places near the reacting sites were searched.", "eV": {"r²SCAN+rVV10": -0.11, "HSE06-D3(BJ)": -0.1, "rev-vdW-DF2": -0.1, "RPBE": 0.06}, "agreement": "The slab's 3 methods with dispersion agree on the sign, and span 0.01 eV, or 9% of r²SCAN+rVV10's value. RPBE, without dispersion, has the opposite sign to r²SCAN+rVV10.", "zero_point_term_to_add_eV": {"r²SCAN+rVV10": 0.01}}, {"quantity": "reaction energy", "definition": "The energy of the path's end less that of the reactants apart. It's negative where the step releases energy. The product is the minimum in which this path ends, and may not be the lowest.", "eV": {"r²SCAN+rVV10": -1.5, "HSE06-D3(BJ)": -1.32, "rev-vdW-DF2": -1.35, "RPBE": -0.33}, "agreement": "The slab's 3 methods with dispersion agree on the sign, and span 0.18 eV, or 12% of r²SCAN+rVV10's value. RPBE, without dispersion, has the same sign as r²SCAN+rVV10.", "zero_point_term_to_add_eV": {"r²SCAN+rVV10": 0.1}}], "rate_constants": {"about": "log₁₀ of rates in s⁻¹ over one saddle at one site, by harmonic transition-state theory. Each takes its method's energies, and r²SCAN+rVV10's quantum vibrations of the atoms that the zero-point terms cover, with those under 50 cm⁻¹ raised to that. The spread is that of the methods with dispersion. It isn't the whole error, since tunnelling, other paths, anharmonic motion and the other atoms' entropy are left out. None is given where a barrier is too low for the theory, or from a molecule that the method binds by under 3kT. They haven't been checked against measurements, and aren't rates of growth or etching.", "tables": [{"of": "From the gas over the saddle. It's for a free site and an ideal gas at 1 Torr, and holds while adsorbed molecules mostly desorb again. None is given where they would mostly fill the site.", "rates": [{"celsius": 25, "log10_per_second": {"r²SCAN+rVV10": -3.5, "HSE06-D3(BJ)": -8.6, "rev-vdW-DF2": -3.8, "RPBE": -20.8}, "spread_in_decades": 5.1}, {"celsius": 250, "log10_per_second": {"r²SCAN+rVV10": -1.8, "HSE06-D3(BJ)": -4.7, "rev-vdW-DF2": -2.0, "RPBE": -11.6}, "spread_in_decades": 2.9}, {"celsius": 600, "log10_per_second": {"r²SCAN+rVV10": -0.7, "HSE06-D3(BJ)": -2.4, "rev-vdW-DF2": -0.8, "RPBE": -6.6}, "spread_in_decades": 1.7}]}, {"of": "From the adsorbed complex over the saddle. The molecule can desorb instead, so this doesn't rank gases by how readily they react.", "rates": [{"celsius": 25, "log10_per_second": {"r²SCAN+rVV10": 4.8, "HSE06-D3(BJ)": -0.2, "rev-vdW-DF2": 4.5, "RPBE": null}, "spread_in_decades": 5.0}]}, {"of": "Backwards from the path's end over the saddle.", "rates": [{"celsius": 25, "log10_per_second": {"r²SCAN+rVV10": -14.6, "HSE06-D3(BJ)": -16.6, "rev-vdW-DF2": -12.5, "RPBE": -12.0}, "spread_in_decades": 4.1}, {"celsius": 250, "log10_per_second": {"r²SCAN+rVV10": -2.6, "HSE06-D3(BJ)": -3.8, "rev-vdW-DF2": -1.4, "RPBE": -1.1}, "spread_in_decades": 2.4}, {"celsius": 600, "log10_per_second": {"r²SCAN+rVV10": 3.8, "HSE06-D3(BJ)": 3.1, "rev-vdW-DF2": 4.5, "RPBE": 4.7}, "spread_in_decades": 1.4}]}]}, "notes": ["A separate search over sites and conformers found no product of this equation alone that lies more than 0.05 eV below this path's."], "states": {"about": "All of these are r²SCAN+rVV10's, unless a key names another method. An atom's number is its place in the cell, and a bonded neighbour is any atom within about 1.3 times the sum of the covalent radii, which at a saddle can be a mere contact. Energies count from the surface before the step, with any arriving gas far away. An imaginary wavenumber is from DFT's curvature along a direction that the optimiser's model gave, so its size is roughly a lower limit. A slab's gap and edges are those of the whole thin slab at its k-points, surface states and underside included, so they aren't the material's own. Those points omit Γ, so they can overstate even the slab's gap, and serve only to compare states. Where a molecule has no bound empty level, its LUMO is a state of its box. The dipole is the whole cell's, and is positive where its positive end is on top. Bader's charges are left out where their basins were doubtful, and on a slab with covalent bonds between like atoms, where their signs can mislead. Hirshfeld's are on another scale, and are usually several times smaller. ", "in_order": [{"state": "the surface before the step", "is": "a minimum", "lengths_Å": {"Si49–Si48": 2.35}, "bonded_neighbours_Å": {"Si48": "Si36 2.35, Si56 2.35, Si49 2.35, Si33 2.37", "Si49": "Cl73 2.06, Si41 2.35, Si48 2.35, Si52 2.42"}, "hirshfeld_charges_e": {"Si48": -0.01, "Si49": 0.1}, "gap_eV": {"r²SCAN+rVV10": 1.51, "HSE06-D3(BJ)": 1.95}, "band_edges_from_the_vacuum_eV": {"r²SCAN+rVV10": {"highest_filled": -6.21, "lowest_empty": -4.71}, "HSE06-D3(BJ)": {"highest_filled": -6.55, "lowest_empty": -4.6}}, "dipole_e_Å": -0.65}, {"state": "the arriving gas", "is": "a molecule of CF₂", "bonded_neighbours_Å": {"C81": "F83 1.31, F82 1.31"}, "hirshfeld_charges_e": {"C81": 0.11}, "homo_lumo_gap_eV": {"r²SCAN+rVV10": 4.25, "HSE06-D3(BJ)": 5.7}}, {"state": "the adsorbed complex", "is": "a minimum off the path, the lowest that was found with the gas whole, which may lie at another site", "energy_eV": -0.11, "lengths_Å": {"F82–Cl73": 3.4, "F82–Cl78": 3.43}, "bonded_neighbours_Å": {"Cl73": "Si49 2.06", "Cl78": "Si54 2.06", "F82": "C81 1.31"}, "hirshfeld_charges_e": {"Cl73": -0.09, "Cl78": -0.09, "F82": -0.05}, "gap_eV": {"r²SCAN+rVV10": 1.51, "HSE06-D3(BJ)": 1.95}, "dipole_e_Å": -0.54}, {"state": "the path's start", "is": "a minimum", "energy_eV": 0.1, "lengths_Å": {"Si49–C81": 3.15, "Si48–C81": 2.32, "Si49–Si48": 2.41}, "other_bonds_since_the_reactants": "Si45–C81 formed"}, {"state": "the saddle", "is": "a saddle", "energy_eV": 0.16, "lengths_Å": {"Si49–C81": 2.6, "Si48–C81": 1.93, "Si49–Si48": 2.58}, "angles_deg": {"Si48–Si49–C81": 44, "Si49–Si48–C81": 69}, "bonded_neighbours_Å": {"Si48": "C81 1.93, Si56 2.37, Si33 2.40, Si36 2.54, Si49 2.58", "Si49": "Cl73 2.07, Si41 2.37, Si52 2.38, Si48 2.58", "C81": "F83 1.30, F82 1.34, Si48 1.93"}, "hirshfeld_charges_e": {"Si48": 0.03, "Si49": 0.1, "C81": 0.1}, "gap_eV": {"r²SCAN+rVV10": 1.39, "HSE06-D3(BJ)": 1.82}, "dipole_e_Å": -0.58}, {"state": "the path's end", "is": "a minimum", "energy_eV": -1.5, "lengths_Å": {"Si49–C81": 1.9, "Si48–C81": 1.94, "Si49–Si48": 3.25}, "bonded_neighbours_Å": {"Si48": "C81 1.94, Si33 2.35, Si56 2.36, Si36 2.38", "Si49": "C81 1.90, Cl73 2.05, Si41 2.37, Si52 2.39", "C81": "F83 1.37, F82 1.42, Si49 1.90, Si48 1.94"}, "hirshfeld_charges_e": {"Si48": 0.06, "Si49": 0.16, "C81": 0.01}, "gap_eV": {"r²SCAN+rVV10": 1.63, "HSE06-D3(BJ)": 2.08}, "dipole_e_Å": -0.68}]}, "structures": {"about": "Positions in Å of the reacting groups and the atoms that hold them, with the vacuum along +z. The minima and saddles are r²SCAN+rVV10's. The slab is periodic in its plane, so two bonded atoms may be printed a cell apart.", "the path's start": "Si33 -0.01 5.43 12.37; Si36 2.65 2.80 12.32; Si41 4.16 6.70 13.73; Si45 -1.26 6.75 13.94; Si48 1.31 4.17 13.94; Si49 3.38 4.84 14.98; Si52 5.02 3.12 14.88; Si56 0.49 2.20 14.96; Cl73 3.20 5.18 17.01; C81 0.40 5.83 15.29; F82 1.36 6.79 15.36; F83 0.11 5.53 16.53", "the saddle": "Si33 -0.02 5.44 12.47; Si36 2.68 2.81 12.36; Si41 4.17 6.70 13.71; Si45 -1.45 6.88 13.72; Si48 1.27 4.13 14.00; Si49 3.51 4.86 15.06; Si52 5.06 3.06 14.88; Si56 0.47 2.13 15.00; Cl73 3.68 5.35 17.05; C81 0.99 5.37 15.45; F82 1.37 6.65 15.32; F83 0.85 5.13 16.72", "the path's end": "Si33 -0.08 5.42 12.42; Si36 2.71 2.80 12.32; Si41 4.28 6.75 13.75; Si45 -1.44 6.88 13.69; Si48 1.19 3.95 13.75; Si49 3.77 5.09 15.37; Si52 5.07 3.13 14.96; Si56 0.41 2.08 14.95; Cl73 4.13 5.54 17.33; C81 1.87 5.09 15.17; F82 1.51 6.43 14.86; F83 1.22 4.84 16.34"}, "run_times": ["search for the step's paths with the learned potential PET-MAD and D3(BJ) (83 atoms): 3,537 s on 16 vCPUs (AMD EPYC).", "starts for a second search with the learned potential PET-MAD and D3(BJ) (83 atoms): 152 s on 8 vCPUs (AMD EPYC).", "searches for saddles and their ends with a learned potential, and not DFT (83 atoms): 78 s on one shared H100.", "single points on a second search's paths with the learned potential PET-MAD and D3(BJ) (83 atoms): 44 s on 4 vCPUs (AMD EPYC).", "r²SCAN+rVV10 relaxation in VASP, with the learned potential PET-MAD choosing the steps, 7 runs (80 to 83 atoms): 386 to 1,096 s each on 32 vCPUs (AMD EPYC).", "r²SCAN+rVV10 single point in VASP, after a rough start in RPBE, 10 runs (80 to 83 atoms): 271 to 746 s each on 32 vCPUs (AMD EPYC).", "r²SCAN+rVV10 relaxation of a molecule in VASP, with the learned potential PET-MAD choosing the steps (3 atoms): 310 s on 8 vCPUs (AMD EPYC).", "r²SCAN+rVV10 single point of a molecule in VASP, after a rough start in RPBE (3 atoms): 97 s on 8 vCPUs (AMD EPYC).", "r²SCAN+rVV10 search for saddles and their ends in VASP, with the learned potential PET-MAD choosing the steps (83 atoms): 4,962 s on 32 vCPUs (AMD EPYC).", "search for the lowest product with the learned potential PET-MAD and D3(BJ) (83 atoms): 110 s on 16 vCPUs (Intel Xeon).", "first guesses at the step's saddles with the learned potential PET-MAD and D3(BJ) (83 atoms): 94 s on 16 vCPUs (Intel Xeon).", "relaxations with a learned potential, and not DFT (83 atoms): 17 s on one shared H100.", "checks of the proposed structures with the learned potential PET-MAD and D3(BJ) (83 atoms): 13 s on 8 vCPUs (Intel Xeon).", "rev-vdW-DF2 single point of a molecule in VASP, after a rough start in RPBE (3 atoms): 81 s on 8 vCPUs (AMD EPYC).", "RPBE single point of a molecule in VASP, after a rough start in RPBE (3 atoms): 53 s on 8 vCPUs (AMD EPYC).", "HSE06-D3(BJ) single point of a molecule in VASP, after a rough start in RPBE (3 atoms): 32 s on 8 vCPUs (AMD EPYC).", "rev-vdW-DF2 single point in VASP, after a rough start in RPBE, 4 runs (80 to 83 atoms): 297 to 1,200 s each on 16 vCPUs (AMD EPYC).", "RPBE single point in VASP, after a rough start in RPBE, 4 runs (80 to 83 atoms): 163 to 729 s each on 16 vCPUs (AMD EPYC).", "HSE06-D3(BJ) single point in VASP, after a rough start in RPBE, 4 runs (80 to 83 atoms): 749 to 3,041 s each on 32 vCPUs (AMD EPYC, Intel Xeon).", "r²SCAN+rVV10 force constants by finite differences in VASP, 4 runs (80 to 83 atoms): 5,914 to 7,432 s each on 32 vCPUs (AMD EPYC).", "r²SCAN+rVV10 force constants by finite differences in VASP (3 atoms): 523 s on 8 vCPUs (AMD EPYC)."]}